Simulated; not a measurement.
{"formula": "Ca5Cu2N4", "space_group": "P4/ncc", "property": "refractive index and optical absorption", "method": {"name": "r²SCAN by independent particles, moved to HSE06's gap, without excitons, local fields, phonons or spin–orbit coupling", "program": "dft", "known_error": "In our tests on 54 crystals with direct gaps over 1.2 eV, it missed the refractive index measured below the gap by 3% on average, while Abbe numbers were about a quarter too high, and absorption near the edge was often only half the measured."}, "notes": ["The onsets share the error of HSE06's gap. In our tests on 80 compounds of Cu or Ag, HSE06 missed the measured gap by 0.35 eV on average, and was usually too narrow."], "caution": "Some of these results are doubtful; see the notes after them.", "structure": {"origin_choice": 2, "cell": {"a": 7.968, "c": 12.321}, "sites": [["Ca", "4c", 0.25, 0.25, 0.1386], ["Ca", "16g", 0.078, 0.6331, 0.0899], ["Cu", "8f", 0.0924, 0.9076, 0.25], ["N", "16g", 0.052, 0.6365, 0.895]], "relaxed_in": "r²SCAN", "starting_structure": "a calculated one from the Materials Project"}, "values": {"refractive_index_at_long_wavelengths": 2.51, "electronic_permittivity": 6.28, "refractive_index_at_589_nm": 2.65, "refractive_index_at_589_nm_by_polarisation": {"across c": 2.47, "along c": 2.98}, "birefringence_at_long_wavelengths": 0.197, "birefringence_at_589_nm": 0.504, "abbe_number": null, "onset_of_direct_absorption_at_1_per_μm_eV": 1.27, "onset_above_band_gap_eV": 0.06, "onset_of_direct_absorption_at_10_per_μm_eV": 2.49, "direct_absorption_at_589_nm_per_μm": 4.4, "efficiency_of_an_ideal_solar_cell_0.5_μm_thick_by_direct_absorption_percent": 31.3}, "ground_state": {"method": "r²SCAN", "program": "dft", "energy_above_hull_meV_per_atom": 0, "magnetic_order": "none"}, "notes_on_the_results": {"notes": ["Every transition is moved up by 0.68 eV, which makes the least direct gap 1.21 eV, as in HSE06. That is also its band gap.", "The transition across r²SCAN's least direct gap, at Γ, is weak: its Kane energy 2|p|²/m is 0.02 eV, as a mean over polarisations (0.03 across c and 0.00 along c). That is summed over the 2 transitions within about 0.03 eV of the lowest. The first transition at that point whose mean Kane energy is 1 eV or more lies 1.96 eV higher.", "Some polarisation reaches 1 per μm at 1.26 eV, and at 1.46 eV all of them do, a spread of 0.21 eV. By axis, it is first reached at 1.26 eV across c and 1.46 eV along c.", "Up to 8 eV, the mean ε₂, smoothed by 0.1 eV, has peaks of 1.6 at 1.5 eV, 7.1 at 3.3 eV, 7.4 at 4.4 eV and 4.2 at 6.6 eV.", "Light of 589 nm lies above the direct gap, so the index there is the real part of a complex one, which we haven't tested and which can change fast with the wavelength. The mean index rises by 0.2013 from 656 to 486 nm, for an Abbe number of 8.2, which doesn't count, since the crystal absorbs at or near those wavelengths.", "Sunlight (AM1.5G) offers 39.3 mA/cm² above the band gap of 1.21 eV, of which a film 500 nm thick on a mirror, with no reflection at its front, absorbs 37.1. With only the radiative loss of a perfect absorber with that gap, a film's efficiency would be 31.3%. That is as uncertain as the absorption near the edge.", "The shift exceeds the gap that it corrects, so the strength of the absorption near the edge is uncertain.", "The remaining notes are on the crystal's structure and ground state.", "At its size, the gap in r²SCAN is typically 20 to 40% too narrow, by our tests, and can be under half the real one."]}, "run_times": {"this_property": ["HSE06 single point with band energies (44 atoms, 18 k-points, bands at 5 k-points): 53 s on 32 vCPUs (AMD EPYC).", "r²SCAN single point with independent-particle optics (44 atoms, 75 k-points, 471 bands, k·p interpolation between the k-points): 1.7 min on 16 vCPUs (AMD EPYC).", "r²SCAN single point with independent-particle optics (44 atoms, 75 k-points, 1 k-point for the optics, 159 empty bands): 43 s on 16 vCPUs (AMD EPYC).", "Together these used 67 vCPU-minutes."]}}